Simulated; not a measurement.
{"series": "Ions by the loss of py from M(CO)4(py), in the gas", "what_changes": "the central atom, M", "about": "These values are gathered from the members' own records, and the series may have further members that aren't given here. A pair of members is compared in the methods that have both. The methods disagree on it if two put it in opposite orders, each by more than any stated margin, and it's otherwise too close to tell if one is within that margin. Signs are counted likewise. A percentage is null where the mean size is within the margin. Agreement between methods doesn't show that they're right.", "quantities": [{"quantity": "the threshold at 0 K of dissociative ionisation, in eV", "methods_and_checks": ["A threshold is the least energy that an electron has to bring for the parts at rest, with no barrier or resonance calculated, and a negative one means that the step gives out energy. Single points in PySCF, in a triple-zeta basis with diffuse functions (quadruple zeta for CCSD(T)), on ωB97X-D3(BJ) structures, with a shared spin–orbit shift and, unless the value is vertical, zero-point energy. A member may never have been made. Each ion has the lowest form that any start reached. Other isomers weren't searched for, and may lie lower. The check that follows covers only the members that are marked as within it. On 16 measured thresholds of dissociative ionisation (of halomethanes, three hydrides and three carbonyls), ωB97M-V is off by a mean of 0.25 eV (2.1%), which passes the limit of 3% that was set beforehand, as do its trends."], "members": [{"member": "e⁻ + W(CO)4(py) → W(CO)4⁺ + pyridine + 2 e⁻", "note": "ωB97M-V lies 0.46 eV outside the other functionals' range for this value, so the main value is unsure. In smaller compounds of transition metals where it did so, CCSD(T) usually lay towards the others.", "ωB97M-V": 9.55, "PBE0-D3(BJ)": 10.01, "r²SCAN-D4": 10.18, "B2GP-PLYP-D3(BJ)": 10.26}, {"member": "e⁻ + Ru(CO)4(py) → Ru(CO)4⁺ + pyridine + 2 e⁻", "note": "ωB97M-V lies 0.36 eV outside the other functionals' range for this value, so the main value is unsure. In smaller compounds of transition metals where it did so, CCSD(T) usually lay towards the others.", "ωB97M-V": 8.17, "PBE0-D3(BJ)": 8.53, "r²SCAN-D4": 8.86, "B2GP-PLYP-D3(BJ)": 8.96}], "agreement": {"margin": 0.05, "all methods": {"on_each_member's_sign": {"agree": 2, "disagree": 0}, "on_each_pair's_order": {"agree": 1, "disagree": 0}}, "PBE0-D3(BJ) against ωB97M-V": {"on_each_member's_sign": {"agree": 2, "disagree": 0}, "on_each_pair's_order": {"agree": 1, "disagree": 0}, "mean_difference": 0.41, "mean_absolute_difference_as_percent_of_the_mean_size": 4.6, "mean_absolute_difference_in_changes_between_members_as_percent_of_their_mean_size": 7.2}, "r²SCAN-D4 against ωB97M-V": {"on_each_member's_sign": {"agree": 2, "disagree": 0}, "on_each_pair's_order": {"agree": 1, "disagree": 0}, "mean_difference": 0.66, "mean_absolute_difference_as_percent_of_the_mean_size": 7.4, "mean_absolute_difference_in_changes_between_members_as_percent_of_their_mean_size": 4.3}, "B2GP-PLYP-D3(BJ) against ωB97M-V": {"on_each_member's_sign": {"agree": 2, "disagree": 0}, "on_each_pair's_order": {"agree": 1, "disagree": 0}, "mean_difference": 0.75, "mean_absolute_difference_as_percent_of_the_mean_size": 8.5, "mean_absolute_difference_in_changes_between_members_as_percent_of_their_mean_size": 5.8}}}, {"quantity": "the threshold at 0 K of dissociative attachment, with the electron on what remains, in eV", "methods_and_checks": ["A threshold is the least energy that an electron has to bring for the parts at rest, with no barrier or resonance calculated, and a negative one means that the step gives out energy. Single points in PySCF, in a triple-zeta basis with diffuse functions (quadruple zeta for CCSD(T)), on ωB97X-D3(BJ) structures, with a shared spin–orbit shift and, unless the value is vertical, zero-point energy. A member may never have been made. Each ion has the lowest form that any start reached. Other isomers weren't searched for, and may lie lower. Thresholds of attachment aren't checked against measurements."], "members": [{"member": "e⁻ + W(CO)4(py) → W(CO)4⁻ + pyridine", "ωB97M-V": -0.13, "PBE0-D3(BJ)": -0.25, "r²SCAN-D4": -0.34, "B2GP-PLYP-D3(BJ)": -0.03}, {"member": "e⁻ + Ru(CO)4(py) → Ru(CO)4⁻ + pyridine", "ωB97M-V": -0.67, "PBE0-D3(BJ)": -0.87, "r²SCAN-D4": -0.98, "B2GP-PLYP-D3(BJ)": -0.79}], "agreement": {"margin": 0.05, "all methods": {"on_each_member's_sign": {"agree": 1, "disagree": 0, "too_close_to_tell": 1}, "on_each_pair's_order": {"agree": 1, "disagree": 0}}, "PBE0-D3(BJ) against ωB97M-V": {"on_each_member's_sign": {"agree": 2, "disagree": 0}, "on_each_pair's_order": {"agree": 1, "disagree": 0}, "mean_difference": -0.16, "mean_absolute_difference_as_percent_of_the_mean_size": 40.0, "mean_absolute_difference_in_changes_between_members_as_percent_of_their_mean_size": 14.8}, "r²SCAN-D4 against ωB97M-V": {"on_each_member's_sign": {"agree": 2, "disagree": 0}, "on_each_pair's_order": {"agree": 1, "disagree": 0}, "mean_difference": -0.26, "mean_absolute_difference_as_percent_of_the_mean_size": 65.0, "mean_absolute_difference_in_changes_between_members_as_percent_of_their_mean_size": 18.5}, "B2GP-PLYP-D3(BJ) against ωB97M-V": {"on_each_member's_sign": {"agree": 1, "disagree": 0, "too_close_to_tell": 1}, "on_each_pair's_order": {"agree": 1, "disagree": 0}, "mean_difference": -0.01, "mean_absolute_difference_as_percent_of_the_mean_size": 27.5, "mean_absolute_difference_in_changes_between_members_as_percent_of_their_mean_size": 40.7}}}]}